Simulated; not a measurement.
{"formula": "Bi2S3", "space_group": "Pnma", "property": "how the gap and the moments change with volume and pressure", "method": {"name": "a calculation under pressure, starting from the crystal as relaxed in BEEF-vdW", "program": "VASP 6.6.1", "run_in": "BEEF-vdW", "as_run": ["VASP calculated the response to pressure, in BEEF-vdW."], "in_general": "The crystal is held at 2% less and more volume, or 1% if its gap is narrow, with its shape and atoms relaxed, in the ground state's own method and magnetic order. The gap is that method's own, and not a hybrid's. No slope counts where the two sides differ widely, as when another band edge or spin state takes over. Our DFT code or VASP gives each cell's forces, stress, moments and levels. Our DFT code relaxes the atoms, and our own scripts do so for VASP, whose stress they correct for its cutoff. They also choose the cells and take differences."}, "structure": {"cell": {"a": 11.923, "b": 4.049, "c": 11.331}, "sites": [["Bi", "4c", 0.0218, 0.25, 0.1723], ["Bi", "4c", 0.3476, 0.25, 0.9654], ["S", "4c", 0.0478, 0.25, 0.6291], ["S", "4c", 0.2088, 0.25, 0.3095], ["S", "4c", 0.3785, 0.25, 0.5553]], "relaxed_in": "BEEF-vdW", "starting_structure": "a measured one from the Crystallography Open Database"}, "values": {"gap's_slope_with_the_logarithm_of_the_volume_in_eV": 0.3, "gap's_slope_with_pressure_in_meV_per_GPa": -17.3, "least_direct_gap's_slope_with_the_logarithm_of_the_volume_in_eV": -0.18, "growth_of_the_moments_for_1%_more_volume_in_%": null, "bulk_modulus_under_hydrostatic_pressure_in_GPa": 17}, "notes_on_the_results": {"notes": ["VASP calculated the response to pressure, in BEEF-vdW.", "Under pressure: with 2% less and more volume (steps of 0.02 in ln V), and the shape and atoms relaxed, the pressure changes by +0.38 and −0.31 GPa, which is a bulk modulus of 17.2 GPa. Each 1% of volume changes a by 0.76%, b by 0.07% and c by 0.16%.", "The BEEF-vdW gap changes by −6 meV when squeezed and by +6 meV when stretched, so dE/d ln V is 0.30 eV and dE/dP is −17.3 meV per GPa.", "The least direct gap changes by +4 meV when squeezed and by −3 meV when stretched, so its dE/d ln V is −0.18 eV and its dE/dP is 10.6 meV per GPa."]}, "run_times": {"this_calculation": ["The learned potential PET-OMat, finite-difference Hessian to precondition DFT's relaxation, 6 runs (20 atoms): 11 s each on 4 vCPUs (AMD EPYC), summing to 66 s.", "VASP, BEEF-vdW relaxation in a fixed cell, 6 runs (20 atoms, 84 k-points): from 6.8 min (2 steps) to 15 min (4 steps) on 32 vCPUs (AMD EPYC), summing to 61 min.", "VASP, BEEF-vdW single point with band energies, 3 runs (20 atoms, 20 k-points, bands at 27 k-points): 3.6 to 4.8 min each on 32 vCPUs (AMD EPYC), summing to 13 min.", "Together these used 39 vCPU-hours."]}}